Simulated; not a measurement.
{"formula": "EuTaO4", "space_group": "P2/c", "property": "infrared spectrum", "method": {"name": "r²SCAN, from the harmonic vibrations at Γ and the Born charges, with those charges from Berry phases, and with the electronic permittivity in HSE06", "program": "dft", "known_error": "In our tests of r²SCAN on 200 measured infrared and Raman lines of 41 crystals, half of the frequencies were within 1.6% and nine in ten within 7%, soft ones worst, but no intensity was compared with a measurement; none of those tests was on a magnet."}, "notes": ["In our tests HSE06's electronic permittivity was 5% below the measured one in MnO, but 20 and 51% above it in two compounds of Eu.", "By symmetry, the optical modes are 8Ag + 10Bg, seen in Raman spectra alone; and 7Au + 8Bu, seen in infrared spectra alone.", "Only a few kinds of bond are examined in naming a mode's motion, so it may also stretch others.", "The lines are at their harmonic, transverse frequencies. Stability away from Γ wasn't calculated. Intensities are areas, averaged over directions and for a mole of the formula as it's written. A relative one has the largest as 100, and is null where symmetry forbids the line. Brackets give the direction of the field that is absorbed. Only the main shares of the kinetic energy are given.", "The values leave out spin–orbit coupling.", "The remaining notes are on the crystal's structure and ground state.", "r²SCAN puts Eu's filled 4f levels too high, which narrows the gap of a compound of divalent Eu or closes it, and its volume can be 5% too small. It also binds trivalent Eu too weakly, by about 0.6 eV for each Eu atom beyond its usual error, in our test against measurement.", "Beside the open 4f shell of trivalent Ce, Eu or Yb, the gap in r²SCAN usually opens at the 4f levels, and was 4 to 8 times too narrow in our tests on five oxides.", "With spin–orbit coupling a gap in r²SCAN is usually too narrow, so it needn't be nearer the real one than the gap without.", "r²SCAN can choose the wrong magnetic order, or give one to a crystal that really has none."], "caution": "The crystal's structure or ground state is in some doubt; see the notes after the results.", "values": {"infrared_active_lines": 15, "strongest_line_cm-1": 628, "its_intensity_km_per_mol": 1375, "total_intensity_km_per_mol": 6524, "highest_polar_longitudinal_frequency_cm-1": 833, "lines": [{"frequency_cm-1": 110, "symmetry": "Bg", "relative_intensity": null, "raman_active": true, "kinetic_energy": "Ta 55%, Eu 42%"}, {"frequency_cm-1": 113, "symmetry": "Ag", "relative_intensity": null, "raman_active": true, "kinetic_energy": "Eu 45%, Ta 43%"}, {"frequency_cm-1": 127, "symmetry": "Bg", "relative_intensity": null, "raman_active": true, "kinetic_energy": "Eu 85%"}, {"frequency_cm-1": 141, "symmetry": "Au (∥ b)", "relative_intensity": 4, "raman_active": false, "kinetic_energy": "Eu 59%, Ta 36%"}, {"frequency_cm-1": 145, "symmetry": "Bu (⊥ b)", "relative_intensity": 4, "raman_active": false, "kinetic_energy": "Eu 56%, Ta 34%"}, {"frequency_cm-1": 148, "symmetry": "Bg", "relative_intensity": null, "raman_active": true, "kinetic_energy": "Eu 51%, Ta 41%"}, {"frequency_cm-1": 172, "symmetry": "Bu (⊥ b)", "relative_intensity": 16, "raman_active": false, "kinetic_energy": "O 41%, Eu 38%, Ta 21%"}, {"frequency_cm-1": 175, "symmetry": "Bg", "relative_intensity": null, "raman_active": true, "kinetic_energy": "O 53%, Ta 44%"}, {"frequency_cm-1": 182, "symmetry": "Ag", "relative_intensity": null, "raman_active": true, "kinetic_energy": "Eu 51%, O 27%, Ta 22%"}, {"frequency_cm-1": 199, "symmetry": "Bu (⊥ b)", "relative_intensity": 19, "raman_active": false, "kinetic_energy": "O 89%"}, {"frequency_cm-1": 229, "symmetry": "Ag", "relative_intensity": null, "raman_active": true, "kinetic_energy": "O 80%, Ta 19%"}, {"frequency_cm-1": 260, "symmetry": "Au (∥ b)", "relative_intensity": 20, "raman_active": false, "kinetic_energy": "O 95%"}, {"frequency_cm-1": 262, "symmetry": "Bu (⊥ b)", "relative_intensity": 0, "raman_active": false, "kinetic_energy": "O 69%, Eu 16%"}, {"frequency_cm-1": 264, "symmetry": "Bg", "relative_intensity": null, "raman_active": true, "kinetic_energy": "O 47%, Ta 35%, Eu 18%"}, {"frequency_cm-1": 273, "symmetry": "Ag", "relative_intensity": null, "raman_active": true, "kinetic_energy": "O 89%"}, {"frequency_cm-1": 294, "symmetry": "Bu (⊥ b)", "relative_intensity": 65, "raman_active": false, "kinetic_energy": "O 83%, Ta 15%", "motion": "stretches Ta–O"}, {"frequency_cm-1": 316, "symmetry": "Au (∥ b)", "relative_intensity": 2, "raman_active": false, "kinetic_energy": "O 97%"}, {"frequency_cm-1": 334, "symmetry": "Bg", "relative_intensity": null, "raman_active": true, "kinetic_energy": "O 99%"}, {"frequency_cm-1": 373, "symmetry": "Au (∥ b)", "relative_intensity": 56, "raman_active": false, "kinetic_energy": "O 92%"}, {"frequency_cm-1": 400, "symmetry": "Bu (⊥ b)", "relative_intensity": 49, "raman_active": false, "kinetic_energy": "O 93%"}, {"frequency_cm-1": 400, "symmetry": "Bg", "relative_intensity": null, "raman_active": true, "kinetic_energy": "O 97%"}, {"frequency_cm-1": 404, "symmetry": "Ag", "relative_intensity": null, "raman_active": true, "kinetic_energy": "O 99%"}, {"frequency_cm-1": 494, "symmetry": "Bg", "relative_intensity": null, "raman_active": true, "kinetic_energy": "O 99%", "motion": "stretches Ta–O"}, {"frequency_cm-1": 495, "symmetry": "Ag", "relative_intensity": null, "raman_active": true, "kinetic_energy": "O 100%", "motion": "stretches Ta–O"}, {"frequency_cm-1": 505, "symmetry": "Bu (⊥ b)", "relative_intensity": 78, "raman_active": false, "kinetic_energy": "O 90%", "motion": "stretches Ta–O"}, {"frequency_cm-1": 521, "symmetry": "Au (∥ b)", "relative_intensity": 6, "raman_active": false, "kinetic_energy": "O 98%"}, {"frequency_cm-1": 583, "symmetry": "Au (∥ b)", "relative_intensity": 44, "raman_active": false, "kinetic_energy": "O 97%", "motion": "stretches Ta–O"}, {"frequency_cm-1": 628, "symmetry": "Bu (⊥ b)", "relative_intensity": 100, "raman_active": false, "kinetic_energy": "O 92%", "motion": "stretches Ta–O"}, {"frequency_cm-1": 630, "symmetry": "Bg", "relative_intensity": null, "raman_active": true, "kinetic_energy": "O 98%", "motion": "stretches Ta–O"}, {"frequency_cm-1": 642, "symmetry": "Ag", "relative_intensity": null, "raman_active": true, "kinetic_energy": "O 96%", "motion": "stretches Ta–O"}, {"frequency_cm-1": 656, "symmetry": "Bg", "relative_intensity": null, "raman_active": true, "kinetic_energy": "O 94%", "motion": "stretches Ta–O"}, {"frequency_cm-1": 786, "symmetry": "Au (∥ b)", "relative_intensity": 11, "raman_active": false, "kinetic_energy": "O 100%", "motion": "stretches Ta–O"}, {"frequency_cm-1": 795, "symmetry": "Ag", "relative_intensity": null, "raman_active": true, "kinetic_energy": "O 97%", "motion": "stretches Ta–O"}]}, "structure": {"cell": {"a": 5.193, "b": 5.51, "c": 5.362, "beta": 96.54}, "sites": [["Eu", "2e", 0, 0.2358, 0.25], ["Ta", "2f", 0.5, 0.6925, 0.25], ["O", "4g", 0.2563, 0.0855, 0.6035], ["O", "4g", 0.2722, 0.4391, 0.9913]], "relaxed_in": "r²SCAN", "starting_structure": "a calculated one from the Materials Project"}, "ground_state": {"method": "r²SCAN", "program": "dft", "energy_above_hull_meV_per_atom": 0, "magnetic_order": "antiferromagnetic", "kind_of_order_is_decided_in_this_method": false}, "notes_on_the_results": {"notes": ["The Born charges, as means over directions and each element's atoms, are 4.26 for Eu, 5.89 for Ta and −2.54 for O. A line's dipole needn't follow from the mean Born charges, since their principal values run from −4.45 to −1.17 for O.", "The remaining notes are on the crystal's structure and ground state.", "Its Eu has a moment of about 6 μB, which marks it as trivalent, or nearly so. The real trivalent ion has no moment in its ground state, since its orbital moment, which is left out here, cancels its spin. r²SCAN also puts its one empty majority-spin 4f level at or just above the Fermi level, which closes any real gap or makes it far too narrow.", "The magnetic order is undecided, since the lowest states are too close to rank with confidence.", "The gap depends on the order: in r²SCAN and on the same k-points, another state, with a net moment of 6.0 μB per formula unit, has a gap that is 0.19 eV narrower."]}, "run_times": {"this_property": ["r²SCAN finite-difference Γ-point phonons with their ground state (12 atoms, 144 k-points, spin-polarised): 4.6 min on 16 vCPUs (AMD EPYC).", "r²SCAN single point with Berry-phase polarisation, 19 runs (12 atoms, 7×7×7 k-mesh, spin-polarised): 15 to 30 s each on 16 vCPUs (AMD EPYC), summing to 7.8 min.", "HSE06 single point (12 atoms, 54 k-points, spin-polarised): 37 s on 16 vCPUs (AMD EPYC).", "HSE06 DFPT permittivity and Born charges with their ground state (12 atoms, 54 k-points, further k-points of its own for the field's response, spin-polarised): 6.5 min on 32 vCPUs (Intel Xeon).", "Together these used 6.9 vCPU-hours."]}}